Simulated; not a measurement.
{"material": "TiOs on Si(111)", "family": "metallic compounds on silicon and germanium", "design": {"semiconductor": "Si", "face": "(111)", "contact": "TiOs"}, "name": "TiOs on Si(111)", "semiconductor": "Si", "semiconductor_face": "(111)", "contact": "TiOs", "contact_structure": "relaxed from COD 1537945", "contact_space_group": "Pm-3m", "spin": "none, so any magnetic order is left out", "terminating_element": null, "segregated_element": null, "method": "Periodic cells of alternating semiconductor and contact, each with two interfaces and its own orientation of the contact, which takes the strain. The learned potential PET-MAD chose each cell's endings and arrangement. Our DFT code then relaxed all but the semiconductor's middle in r²SCAN (PAW, 480 eV). A barrier joins r²SCAN's Fermi level to the bulk's HSE06 band edges through the electrostatic potential in that middle, with spin–orbit coupling in the valence edge. It and the interface energy are means of the cell's two interfaces. The interface energy is against the bulk semiconductor and the strained contact, whose strain energy is the learned potential's, at the chemical potentials given, which are in the middle of any range that is left free, and against the pure element for any added atoms. That with no reservoir has each cell at the potentials that favour it least, of those that the two crystals allow. A relaxation has settled once its forces are under 0.12 eV/Å and the next step promises under 0.03 eV, or once they are under 0.35 eV/Å and two steps have gained under 0.03 eV.", "check_against_measurements": {"summary": "This method failed its comparison with measurements on such contacts. Against published barriers of 12 compound contacts on Si and Ge, half of them sputtered nitrides and most with one reading, it was 0.30 eV off (root mean square). The difference between two contacts was 0.36 eV off, which is worse than the 0.26 eV of predicting none, and had the right sign in only 7 of 18 pairs that differ by 0.2 eV or more. Three of the nitrides, including the worst miss, had an amorphous layer at the interface, which the calculation lacks, but it fails without them too. SiGe and interface energies are unchecked. So these values are this method's, and aren't known to be a real contact's.", "properties": {}}, "notes": ["every interface is clean and at 0 K; the search lets the outer 3 to 4 Å of each crystal mix, which for a reactive metal can take up most or all of the contact, as that may be only 11 Å thick", "the search is short and can miss the lowest arrangement, and the barriers have no image lowering or band bending", "the k-mesh is shifted to leave out the zone's centre, so states at a band's very edge aren't sampled; a negative barrier means that the Fermi level lies in the band, and its size is rough", "VASP supplied the band edges' small steps from the k-mesh to the true extrema, and the spin–orbit shift"], "caution": "Some of these results are doubtful; see the notes after them.", "electron_barrier_eV": 0.3, "hole_barrier_eV": 0.82, "hse06_band_gap_eV": 1.12, "interface_energy_J_per_m2": 1.12, "interface_energy_with_no_reservoir_J_per_m2": 1.12, "values_are": "means over the cells", "cells_without_a_result": 0, "barrier_standard_error_eV": 0.14, "barrier_standard_error_is": "from the 0.14 eV by which such a contact's cells usually scatter", "chemical_potentials_against_the_elements_eV": {"Si": 0.0, "Ti": -0.81, "Os": -0.81}, "cells": [{"contact_face": "(111)", "contact_strains_percent": [1.9, 1.9], "area_angstrom2": 51.3, "formula": "Os24Si57Ti24", "electron_barrier_eV": 0.3, "hole_barrier_eV": 0.82, "interface_energy_J_per_m2": 1.12, "rough_electron_barriers_at_the_semiconductors_upper_and_lower_faces_from_the_field_in_its_middle_eV": [0.24, 0.37], "depth_of_the_deepest_atom_whose_bonding_differs_from_the_bulks_angstrom": 4.2, "k_mesh": [4, 4, 1], "largest_force_eV_per_angstrom": 0.09, "relaxation_settled": true, "thickest_mixed_layer_angstrom": 1.6, "contact_atoms": 48, "contact_atoms_over_3.6_angstrom_from_the_semiconductors": 27, "structure_from_the_learned_potential": {"lattice_angstrom": [[7.693, 0.0, 0.0], [-3.846, 6.662, 0.0], [-4.341, 2.106, 35.855]], "species": ["Ti", "Ti", "Ti", "Os", "Os", "Os", "Ti", "Ti", "Ti", "Os", "Os", "Os", "Si", "Si", "Si", "Ti", "Si", "Si", "Si", "Si", "Si", "Si", "Si", "Si", "Si", "Si", "Si", "Si", "Si", "Si", "Si", "Si", "Si", "Si", "Si", "Si", "Si", "Si", "Si", "Si", "Si", "Si", "Si", "Si", "Si", "Si", "Si", "Si", "Si", "Si", "Si", "Si", "Si", "Si", "Si", "Si", "Si", "Si", "Si", "Si", "Si", "Si", "Si", "Si", "Ti", "Si", "Si", "Si", "Ti", "Si", "Si", "Si", "Os", "Os", "Os", "Ti", "Ti", "Ti", "Os", "Os", "Os", "Ti", "Ti", "Ti", "Os", "Os", "Os", "Ti", "Ti", "Ti", "Os", "Os", "Os", "Ti", "Ti", "Ti", "Os", "Os", "Os", "Ti", "Ti", "Ti", "Os", "Os", "Os"], "cartesian_positions_angstrom": [[-1.684, 4.797, -13.744], [6.024, 0.381, -13.738], [2.157, 2.614, -13.726], [4.724, 2.606, -12.884], [0.887, 4.799, -12.875], [0.884, 0.381, -12.842], [3.448, 0.37, -12.004], [3.447, 4.839, -11.813], [-0.388, 2.58, -11.789], [5.924, 0.383, -11.088], [-1.635, 4.775, -11.054], [2.192, 2.618, -10.956], [4.639, 2.606, -10.527], [0.904, 4.835, -10.496], [1.002, 0.309, -10.471], [3.547, 0.223, -9.301], [6.211, 1.426, -8.865], [-1.623, 3.917, -8.72], [2.193, 3.448, -8.527], [0.495, 0.171, -8.196], [0.356, 4.721, -7.515], [4.064, 4.574, -7.527], [2.291, 1.401, -7.335], [4.764, 0.517, -7.181], [1.923, 1.11, -5.104], [0.0, 4.442, -5.104], [5.77, 1.11, -5.104], [3.846, 4.442, -5.104], [3.846, 2.221, -4.318], [1.923, 5.552, -4.318], [0.0, 2.221, -4.318], [-1.923, 5.552, -4.318], [3.846, 2.221, -1.963], [1.923, 5.552, -1.963], [0.0, 2.221, -1.963], [-1.923, 5.552, -1.963], [-1.923, 3.331, -1.178], [-3.846, 6.662, -1.178], [1.923, 3.331, -1.178], [0.0, 6.662, -1.178], [-1.923, 3.331, 1.178], [-3.846, 6.662, 1.178], [1.923, 3.331, 1.178], [0.0, 6.662, 1.178], [0.0, 4.442, 1.963], [1.923, 1.11, 1.963], [3.846, 4.442, 1.963], [5.77, 1.11, 1.963], [0.0, 4.442, 4.318], [1.923, 1.11, 4.318], [3.846, 4.442, 4.318], [5.77, 1.11, 4.318], [1.923, 5.552, 5.104], [3.846, 2.221, 5.104], [-1.923, 5.552, 5.104], [0.0, 2.221, 5.104], [1.885, 5.573, 7.403], [-1.936, 5.5, 7.437], [-0.012, 2.15, 7.509], [3.845, 2.199, 7.523], [3.834, 6.568, 8.244], [1.879, 3.378, 8.242], [-0.05, 6.613, 8.262], [-1.888, 3.314, 8.306], [4.098, 3.088, 10.281], [3.84, 5.72, 10.436], [1.818, 4.249, 10.454], [0.404, 6.14, 10.515], [-0.675, 2.722, 10.641], [5.7, 0.757, 11.755], [-2.188, 4.663, 11.853], [1.808, 2.24, 11.851], [0.242, 4.524, 12.385], [0.386, 0.316, 12.428], [4.264, 2.538, 12.639], [3.006, 0.214, 13.198], [2.926, 4.704, 13.219], [-0.885, 2.493, 13.451], [5.531, 0.224, 14.178], [1.682, 2.482, 14.238], [-2.189, 4.727, 14.256], [0.404, 4.721, 15.114], [0.404, 0.245, 15.125], [4.22, 2.476, 15.189], [-0.891, 2.478, 16.004], [2.95, 4.703, 15.953], [2.962, 0.258, 15.951], [5.522, 0.249, 16.876], [1.67, 2.482, 16.888], [-2.172, 4.712, 16.888], [0.391, 4.702, 17.74], [0.392, 0.256, 17.739], [4.235, 2.479, 17.752], [-0.894, 2.48, 18.629], [2.953, 4.702, 18.626], [2.956, 0.261, 18.624], [5.518, 0.257, 19.506], [1.672, 2.479, 19.507], [-2.176, 4.702, 19.513], [0.388, 4.706, 20.36], [0.393, 0.256, 20.364], [4.232, 2.483, 20.372], [-0.897, 2.479, 21.261], [2.954, 4.697, 21.297], [2.955, 0.264, 21.294]]}, "structure_relaxed_in_r2scan": {"lattice_angstrom": [[7.693, 0.0, 0.0], [-3.846, 6.662, 0.0], [-4.253, 2.146, 35.86]], "species": ["Ti", "Ti", "Ti", "Os", "Os", "Os", "Ti", "Ti", "Ti", "Os", "Os", "Os", "Si", "Si", "Si", "Ti", "Si", "Si", "Si", "Si", "Si", "Si", "Si", "Si", "Si", "Si", "Si", "Si", "Si", "Si", "Si", "Si", "Si", "Si", "Si", "Si", "Si", "Si", "Si", "Si", "Si", "Si", "Si", "Si", "Si", "Si", "Si", "Si", "Si", "Si", "Si", "Si", "Si", "Si", "Si", "Si", "Si", "Si", "Si", "Si", "Si", "Si", "Si", "Si", "Ti", "Si", "Si", "Si", "Ti", "Si", "Si", "Si", "Os", "Os", "Os", "Ti", "Ti", "Ti", "Os", "Os", "Os", "Ti", "Ti", "Ti", "Os", "Os", "Os", "Ti", "Ti", "Ti", "Os", "Os", "Os", "Ti", "Ti", "Ti", "Os", "Os", "Os", "Ti", "Ti", "Ti", "Os", "Os", "Os"], "cartesian_positions_angstrom": [[-1.782, 4.756, -13.728], [5.918, 0.341, -13.726], [2.059, 2.569, -13.716], [4.637, 2.576, -12.857], [0.788, 4.77, -12.87], [0.787, 0.342, -12.832], [3.335, 0.342, -12.004], [3.335, 4.838, -11.827], [-0.486, 2.53, -11.782], [5.768, 0.354, -11.067], [-1.714, 4.746, -11.052], [2.099, 2.613, -10.975], [4.518, 2.669, -10.474], [0.792, 4.75, -10.489], [0.982, 0.299, -10.437], [3.71, 0.289, -9.362], [6.206, 1.435, -8.901], [-1.624, 3.881, -8.697], [2.184, 3.411, -8.547], [0.473, 0.142, -8.167], [0.361, 4.707, -7.513], [4.052, 4.539, -7.527], [2.298, 1.365, -7.34], [4.776, 0.483, -7.176], [1.923, 1.11, -5.104], [0.0, 4.442, -5.104], [5.77, 1.11, -5.104], [3.846, 4.442, -5.104], [3.846, 2.221, -4.318], [1.923, 5.552, -4.318], [0.0, 2.221, -4.318], [-1.923, 5.552, -4.318], [3.846, 2.221, -1.963], [1.923, 5.552, -1.963], [0.0, 2.221, -1.963], [-1.923, 5.552, -1.963], [-1.923, 3.331, -1.178], [-3.846, 6.662, -1.178], [1.923, 3.331, -1.178], [0.0, 6.662, -1.178], [-1.923, 3.331, 1.178], [-3.846, 6.662, 1.178], [1.923, 3.331, 1.178], [0.0, 6.662, 1.178], [0.0, 4.442, 1.963], [1.923, 1.11, 1.963], [3.846, 4.442, 1.963], [5.77, 1.11, 1.963], [0.0, 4.442, 4.318], [1.923, 1.11, 4.318], [3.846, 4.442, 4.318], [5.77, 1.11, 4.318], [1.923, 5.552, 5.104], [3.846, 2.221, 5.104], [-1.923, 5.552, 5.104], [0.0, 2.221, 5.104], [1.908, 5.601, 7.396], [-1.913, 5.513, 7.451], [-0.006, 2.165, 7.503], [3.859, 2.247, 7.509], [3.85, 6.577, 8.275], [1.865, 3.412, 8.226], [-0.025, 6.661, 8.26], [-1.871, 3.325, 8.338], [4.069, 3.101, 10.321], [3.702, 5.747, 10.48], [1.786, 4.163, 10.478], [0.52, 6.137, 10.498], [-0.782, 2.832, 10.756], [5.704, 0.75, 11.845], [-2.251, 4.718, 11.881], [1.798, 2.18, 11.849], [0.211, 4.599, 12.387], [0.366, 0.295, 12.489], [4.245, 2.543, 12.664], [2.983, 0.217, 13.276], [2.894, 4.7, 13.297], [-0.902, 2.521, 13.486], [5.508, 0.246, 14.259], [1.672, 2.496, 14.262], [-2.205, 4.729, 14.3], [0.393, 4.718, 15.145], [0.384, 0.262, 15.164], [4.219, 2.482, 15.222], [-0.902, 2.491, 16.034], [2.935, 4.713, 15.982], [2.945, 0.271, 15.983], [5.504, 0.252, 16.912], [1.659, 2.49, 16.918], [-2.186, 4.715, 16.918], [0.379, 4.709, 17.766], [0.38, 0.264, 17.766], [4.225, 2.488, 17.785], [-0.906, 2.484, 18.654], [2.944, 4.703, 18.656], [2.944, 0.26, 18.651], [5.506, 0.263, 19.532], [1.661, 2.486, 19.531], [-2.187, 4.708, 19.542], [0.376, 4.704, 20.39], [0.379, 0.262, 20.386], [4.215, 2.482, 20.4], [-0.909, 2.482, 21.277], [2.943, 4.696, 21.326], [2.942, 0.269, 21.323]]}}], "notes_on_the_results": {"notes": ["in its cell the two crystals have mixed, so the interface isn't abrupt: the barrier there is that of the mixed layer found, and not of the contact's own crystal and face, and the interface energy includes the heat of that reaction, as far as this thin cell and short search let it go"]}, "run_times": ["structure search with the learned potential PET-MAD (105 atoms): 566 s on 16 vCPUs (AMD EPYC).", "r²SCAN relaxation in our DFT code (105 atoms): 129 s on 16 vCPUs (AMD EPYC).", "r²SCAN single point in our DFT code (105 atoms): 377 s on 16 vCPUs (AMD EPYC)."]}